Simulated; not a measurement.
{"formula": "AgAlS2", "space_group": "I-42d", "property": "relaxed structure and ground state", "method": {"name": "revPBE", "program": "dft", "in_general": "The crystal is relaxed with density functional theory in a plane-wave PAW code, using revPBE, a GGA functional, with spin. DFT starts from a learned potential's guess (PET-MAD or PET-OMat) where that lies near the starting structure, and from the starting structure too where the guess goes far. A few collinear magnetic orders are tried wherever a moment survives, and the relaxation keeps the starting symmetry unless such an order lowers it. All this is at 0 K, for perfectly ordered crystals, without zero-point energy, spin–orbit coupling, a Hubbard U or long-range dispersion forces."}, "structure": {"cell": {"a": 5.808, "c": 10.561}, "sites": [["Ag", "4a", 0, 0, 0], ["Al", "4b", 0, 0, 0.5], ["S", "8d", 0.2965, 0.25, 0.125]], "relaxed_in": "revPBE", "starting_structure": "a measured one from the Crystallography Open Database", "before_relaxation": {"space_group": "I-42d", "cell": {"a": 5.695, "c": 10.26}, "sites": [["Ag", "4a", 0, 0, 0], ["Al", "4b", 0, 0, 0.5], ["S", "8d", 0.3, 0.25, 0.125]]}}, "values": {"volume_Å3_per_atom": 22.27, "density_g_per_cm3": 3.71, "formation_energy_eV_per_atom": -0.73, "band_gap_eV": 1.91, "least_direct_gap_eV": 1.92, "magnetic_order": "none"}, "measured": ["Measured at an unlisted temperature: a = 5.695 Å and c = 10.260 Å (Hahn et al., Zeitschrift für anorganische und allgemeine Chemie, 1953; COD 1509153). The relaxed volume is 7.1% larger. In the measured cell, the relaxed fractional coordinates put every atom within 0.02 Å of its measured place."], "notes_on_the_results": {"notes": ["Relaxed AgAlS₂: space group I-42d, 8 atoms in the primitive cell, 22.27 Å³ per atom, 3.71 g/cm³", "Neighbours: Ag has 4 S at 2.61 Å [AgS₄ tetrahedron, angles 105 to 119°]. Al has 4 S at 2.29 Å [AlS₄ tetrahedron]. S has 2 Al at 2.29 Å (118° apart) and 2 Ag at 2.61 Å. The shortest Ag–Ag distance is 3.92 Å, Ag–Al 3.92 Å and Al–Al 3.92 Å.", "Formation energy: −0.730 eV per atom, from fcc Ag (space group Fm-3m), fcc Al (space group Fm-3m) and orthorhombic S₈ (space group Fddd).", "Magnetism: no moments survive from a start with parallel spins.", "Band gap (revPBE): 1.91 eV, indirect, from a point near k = (0.57, 0, 0) to Γ. The least direct gap is 1.92 eV, at Γ. Here k is in the reciprocal axes of the conventional cell."]}, "run_times": {"this_calculation": ["revPBE single point, 2 runs (8 atoms): 6 s (75 k-points, spin-polarised) and 7 s (245 k-points) on 4 vCPUs (Intel Xeon).", "revPBE relaxation (8 atoms, 75 k-points, 5 steps): 6 s on 4 vCPUs (Intel Xeon).", "revPBE single point with band energies, 2 runs (8 atoms, 75 k-points): 8 s (bands at 30 k-points) and 9 s (bands at 39 k-points) on 4 vCPUs (Intel Xeon).", "Together these used 2.4 vCPU-minutes."]}}